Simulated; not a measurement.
{"formula": "Ba2Nb15O32", "space_group": "R-3", "property": "relaxed structure and formation energy", "method": {"name": "r²SCAN", "program": "dft", "known_error": "On oxides and halides in our tests, it missed measured formation enthalpies by 0.07 eV per atom and volumes by 1% on average."}, "notes": ["A learned potential took the relaxation's first steps, and DFT finished it. No distortion of lower symmetry was looked for, except any that an order of spins or orbitals brings, so the crystal may be unstable against one.", "The hull is built from a list of measured and predicted phases of these elements, in the same method. Most of those were relaxed by a learned potential and then loosely by DFT, which in a few left the potential's cell as it was.", "In our tests the cohesive energies of 22 transition metals missed by 0.4 eV per atom on average, and a compound carries its elements' errors in proportion.", "The states at the Fermi level are averaged over about 0.1 eV.", "A label such as Nb1 counts that element's sites, in the structure's order.", "The formation energy is relative to bcc Ba, bcc Nb and O₂ molecules.", "Our list of phases has no other structure of this formula, so none was compared.", "Without a U, r²SCAN can turn an insulating oxide or halide with moments into a metal.", "r²SCAN can give a metal moments that are too large, or that the real one lacks, and can choose the wrong order."], "structure": {"cell": {"a": 7.805, "c": 35.598}, "sites": [["Ba", "6c", 0, 0, 0.3617], ["Nb", "3a", 0, 0, 0], ["Nb", "6c", 0, 0, 0.1393], ["Nb", "18f", 0.0234, 0.2167, 0.533], ["Nb", "18f", 0.0685, 0.4786, 0.4004], ["O", "6c", 0, 0, 0.238], ["O", "18f", 0.014, 0.2175, 0.0321], ["O", "18f", 0.0311, 0.2329, 0.4316], ["O", "18f", 0.0577, 0.2343, 0.2934], ["O", "18f", 0.0622, 0.2353, 0.8959], ["O", "18f", 0.0703, 0.2396, 0.1668]], "relaxed_in": "r²SCAN", "before_relaxation": {"source": "a calculated one from the Materials Project", "space_group": "R-3", "cell": {"a": 7.863, "c": 35.873}, "sites": [["Ba", "6c", 0, 0, 0.3617], ["Nb", "3a", 0, 0, 0], ["Nb", "6c", 0, 0, 0.1394], ["Nb", "18f", 0.0248, 0.2172, 0.533], ["Nb", "18f", 0.0679, 0.4785, 0.4002], ["O", "6c", 0, 0, 0.238], ["O", "18f", 0.0178, 0.2197, 0.0321], ["O", "18f", 0.0322, 0.2335, 0.4315], ["O", "18f", 0.0578, 0.2348, 0.2938], ["O", "18f", 0.0608, 0.2345, 0.8961], ["O", "18f", 0.0678, 0.2399, 0.1669]]}}, "values": {"formation_energy_eV_per_atom": -2.891, "energy_above_hull_meV_per_atom": 0, "cohesive_energy_eV_per_atom": 6.8, "band_gap_eV": 0.0, "states_at_fermi_level_per_eV_per_atom": 0.2, "unenhanced_sommerfeld_coefficient_mJ_per_K2_per_mol_of_atoms": 0.47, "density_g_per_cm3": 5.78, "volume_Å3_per_atom": 12.77, "magnetic_order": "ferromagnetic", "kind_of_order_is_decided_in_this_method": true, "net_moment_μB_per_formula_unit": 0.95, "dimensions_of_bonding": 3, "is_polar": false, "nearest_neighbours_Å": {"Nb–O": 1.89, "Ba–O": 2.94}, "neighbours": {"Ba": "12 O at 2.94 to 3.13 Å [BaO₁₂ anticuboctahedron]", "Nb1, Nb2 and Nb4": "6 O at 1.89 to 2.11 Å [NbO₆ octahedron, uneven bonds, angles 76 to 99°]", "Nb3": "5 O at 2.04 to 2.20 Å and 4 Nb (2 at 2.78 and 2 at 2.85 Å) [NbO₅ square pyramid]", "O1": "3 Nb at 2.10 Å", "O2": "2 Nb at 1.89 and 2.00 Å (139° apart) and 1 Ba at 3.13 Å", "O3": "3 Nb (1 at 2.06 and 2 at 2.11 Å) and 1 Ba at 3.02 Å", "O4": "2 Nb at 1.94 and 2.06 Å (106° apart) and 2 Ba at 2.94 and 2.99 Å", "O5": "3 Nb (1 at 1.94, 1 at 2.07 and 1 at 2.20 Å)", "O6": "3 Nb (1 at 1.93, 1 at 2.04 and 1 at 2.12 Å)"}, "shortest_distances_of_other_pairs_Å": {"Ba–Nb": 3.76}, "lowest_mixture_of_other_formulas": [{"formula": "NbO2", "space_group": "I4_1/a", "share_of_atoms": 0.49, "formation_energy_eV_per_atom": -2.793, "structure_is_from": "the Materials Project"}, {"formula": "BaNb2O6", "space_group": "P2_1/c", "share_of_atoms": 0.276, "formation_energy_eV_per_atom": -3.121, "structure_is_from": "the Materials Project"}, {"formula": "BaNb8O14", "space_group": "Pbam", "share_of_atoms": 0.235, "formation_energy_eV_per_atom": -2.779, "structure_is_from": "the Materials Project"}], "energy_above_that_mixture_meV_per_atom": -11}, "notes_on_the_results": {"notes": ["The relaxed crystal is itself among the listed phases, one from the Materials Project, and the Materials Project or the COD lists a sample in its space group.", "Its Fermi level lies less than 0.1 eV above a gap of about 1.1 eV, with 1 electron between them for every 49 atoms."]}, "run_times": {"relaxation_and_ground_state": ["The learned potential PET-MAD, first guess at the structure, which DFT may not use (49 atoms): 19 s on 4 vCPUs (AMD EPYC).", "r²SCAN single point, 23 runs: from 9 s (49 atoms, 49 k-points, light settings) to 10 min (49 atoms, 32 k-points, spin-polarised, light settings) on 16 vCPUs, summing to 42 min.", "r²SCAN relaxation, 2 runs (49 atoms, 81 k-points): 1.7 min (9 steps) and 4.4 min (spin-polarised, 8 steps) on 16 vCPUs (AMD EPYC).", "r²SCAN single point with band energies, 2 runs (49 atoms, 196 k-points, spin-polarised): 2.5 min (bands at 49 k-points) and 4.4 min (bands at 68 k-points) on 16 vCPUs.", "Together these used 15 vCPU-hours."]}}